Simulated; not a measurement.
{"formula": "Ag2MnTeO6", "space_group": "R3", "property": "phonon spectrum", "method": {"name": "harmonic phonons by finite displacements in r²SCAN+U", "program": "The DFT code for the forces and phonopy 4.13 for the interpolation, with our own scripts for the force constants and sums", "known_error": "In our tests of r²SCAN on magnetic insulators, mostly with a U, the highest optical frequency at Γ, without any longitudinal shift, was typically 1% from the measured one and at worst 35% (17 crystals), and the entropy, which lacks the spins' part, up to 22% too low (4)."}, "notes": ["The force constants are from frozen waves at 4 distinct wavevectors, on a superlattice that is at least 10 Å across.", "The LO–TO splitting is from Born charges and ε∞ found by perturbation theory with PBEsol+U, on the crystal as relaxed in PBEsol+U, with a U of 3.9 eV on Mn, so the longitudinal modes and the highest frequency are less sure than the rest.", "The optical frequencies at Γ are without the shift of the longitudinal modes.", "The sums over the modes are given whether or not the crystal survives to each temperature, and leave out anharmonicity, thermal expansion and the spins' part.", "An instability between the calculated wavevectors could be missed, as could a weak one to a uniform strain.", "The Debye temperature is that of a Debye spectrum with the same mean frequency, and can lie far from the usual one, which rests on the sound waves.", "Wavevectors q are in the reciprocal axes of the conventional cell.", "The values leave out spin–orbit coupling.", "The remaining notes are on the crystal's structure and ground state.", "In our tests on oxides, the gap in r²SCAN with a U missed measured ones by 0.5 eV on average, and was about as often too wide as too narrow.", "r²SCAN+U can choose the wrong magnetic order, or give one to a crystal that really has none."], "caution": "Some of these results are doubtful; see the notes after them.", "values": {"has_imaginary_modes": null, "highest_frequency_cm-1": 670, "optical_frequencies_at_gamma_cm-1": [85, 85, 88, 88, 94, 130, 205, 219, 219, 285, 311, 321, 321, 369, 369, 463, 463, 497, 497, 552, 552, 562, 591, 607, 654, 656, 656], "highest_longitudinal_frequency_at_gamma_cm-1": 663, "frequencies_at_zone_boundary_cm-1": {"q = (0, 0, 3/2)": [11, 11, 63, 63, 89, 100, 100, 115, 125, 206, 221, 221, 283, 310, 321, 321, 369, 369, 459, 459, 502, 502, 557, 557, 566, 593, 652, 652, 652, 660], "q = (1/2, 0, 1/2)": [48, 54, 69, 78, 93, 95, 98, 136, 145, 204, 236, 240, 269, 283, 291, 309, 365, 373, 482, 495, 502, 528, 551, 579, 583, 589, 610, 656, 658, 669], "q = (0, 1/2, 1)": [55, 62, 67, 71, 79, 92, 98, 140, 155, 206, 238, 241, 274, 279, 292, 305, 359, 377, 482, 492, 506, 532, 548, 583, 584, 591, 606, 653, 659, 666]}, "dispersion_cm-1": {"(ζ, 0, 0)": {"ζ = 0": [0, 0, 0, 85, 85, 88, 94, 96, 130, 205, 219, 221, 285, 311, 321, 333, 369, 369, 463, 480, 497, 544, 552, 562, 572, 591, 607, 654, 656, 663], "ζ = 3/4*": [40, 53, 74, 80, 84, 93, 100, 118, 148, 186, 226, 232, 278, 289, 317, 324, 360, 370, 471, 484, 500, 531, 548, 564, 575, 597, 621, 652, 658, 663], "ζ = 3/2": [55, 62, 67, 71, 79, 92, 98, 140, 155, 206, 238, 241, 274, 279, 292, 305, 359, 377, 482, 492, 506, 532, 548, 583, 584, 591, 606, 653, 659, 666]}, "(ζ, ζ, 0)": {"ζ = 0": [0, 0, 0, 85, 85, 88, 94, 96, 130, 205, 219, 221, 285, 311, 321, 333, 369, 369, 463, 480, 497, 544, 552, 562, 572, 591, 607, 654, 656, 663], "ζ = 1/3*": [50, 68, 70, 78, 90, 95, 131, 139, 149, 200, 214, 243, 261, 264, 319, 324, 348, 373, 477, 495, 511, 516, 564, 578, 587, 589, 603, 655, 661, 668], "ζ = 1/2": [55, 62, 67, 71, 79, 92, 98, 140, 155, 206, 238, 241, 274, 279, 292, 305, 359, 377, 482, 492, 506, 532, 548, 583, 584, 591, 606, 653, 659, 666]}, "(0, 0, ζ)": {"ζ = 0": [0, 0, 0, 85, 85, 88, 88, 94, 150, 207, 219, 219, 285, 311, 321, 321, 369, 369, 463, 463, 497, 497, 552, 552, 566, 591, 635, 654, 656, 656], "ζ = 3/4*": [3, 9, 69, 71, 72, 92, 97, 97, 145, 206, 220, 220, 284, 310, 320, 322, 368, 370, 459, 463, 499, 500, 552, 556, 566, 592, 644, 653, 656, 657], "ζ = 3/2": [11, 11, 63, 63, 89, 100, 100, 115, 125, 206, 221, 221, 283, 310, 321, 321, 369, 369, 459, 459, 502, 502, 557, 557, 566, 593, 652, 652, 652, 660]}}, "density_of_states": {"bin_width_cm-1": 40, "percent_of_modes": [1, 12, 11, 5, 4, 6, 6, 6, 5, 4, 0, 3, 7, 6, 10, 3, 10]}, "mean_frequency_cm-1": 342, "mean_frequency_by_element_cm-1": {"Ag": 84, "Mn": 336, "Te": 242, "O": 446}, "debye_temperature_of_the_mean_frequency_K": 656, "widest_gap_cm-1": 81, "branch_groups": [{"branches": 10, "range_cm-1": [0, 207], "kinetic_energy_percent": {"Ag": 59, "Te": 18, "O": 15}}, {"branches": 2, "range_cm-1": [214, 250], "kinetic_energy_percent": {"O": 86}}, {"branches": 4, "range_cm-1": [258, 336], "kinetic_energy_percent": {"O": 75, "Mn": 15}}, {"branches": 2, "range_cm-1": [348, 377], "kinetic_energy_percent": {"O": 53, "Mn": 33, "Te": 14}}, {"branches": 12, "range_cm-1": [458, 670], "kinetic_energy_percent": {"O": 89}}], "zero_point_energy_meV_per_atom": 63.6, "vibrational_free_energy_meV_per_atom": {"50 K": 63, "100 K": 60, "200 K": 48, "298 K": 28, "600 K": -68, "1000 K": -252}, "vibrational_entropy_J_per_K_mol_atoms": {"50 K": 2.9, "100 K": 7.5, "200 K": 15.9, "298 K": 22.8, "600 K": 37.8, "1000 K": 50.0}, "isochoric_heat_capacity_J_per_K_mol_atoms": {"50 K": 4.7, "100 K": 9.0, "200 K": 15.4, "298 K": 19.2, "600 K": 23.2, "1000 K": 24.3}, "isochoric_specific_heat_at_298_K_J_per_g_K": 0.389, "mean_on_site_force_constant_N_per_m": {"Ag": 53, "Mn": 448, "Te": 664, "O": 215}, "rms_displacement_along_one_axis_at_298_K_Å": null, "rms_displacement_along_one_axis_at_0_K_Å": null, "rms_displacement_by_axis_at_298_K_Å": null}, "structure": {"cell": {"a": 5.124, "c": 16.826}, "sites": [["Ag", "3a", 0, 0, 0], ["Ag", "3a", 0, 0, 0.2869], ["Mn", "3a", 0, 0, 0.4794], ["Te", "3a", 0, 0, 0.8074], ["O", "9b", 0.008, 0.3844, 0.0794], ["O", "9b", 0.0498, 0.7148, 0.5409]], "relaxed_in": "r²SCAN+U (U = 1.7 eV on Mn)", "starting_structure": "a calculated one, made by putting other elements into a structure from the Materials Project or the Crystallography Open Database and relaxing it with the learned potential PET-OMat"}, "ground_state": {"method": "r²SCAN+U", "program": "dft", "energy_above_hull_meV_per_atom": 0, "magnetic_order": "ferromagnetic"}, "notes_on_the_results": {"notes": ["No mode is imaginary at the wavevectors that were calculated. Between them the interpolation dips to 7i cm⁻¹ in a few modes, which is probably its own error.", "The mode of 11 cm⁻¹ at q = (0, 0, 3/2) is within the calculation's noise of zero, and so might be imaginary.", "The zone's boundary is listed only where a wave doubles the cell. The softest mode there has 35% of its kinetic energy on Te, 26% on O, 24% on Ag and 15% on Mn, and moves the atoms mostly perpendicular to c.", "The displacements are unsettled and may be far off, and the sums at 50 to 200 K are less sure than the rest, since they rest on the longest waves, which the interpolation makes too soft.", "The forces are those of its calculated ferromagnetic order at 0 K.", "The dispersion's lines are in the reciprocal axes of the conventional cell, and run from Γ up to the wave that doubles the primitive cell. A point with * is interpolated, which is least sure for the lowest branches, and can make a real mode imaginary. At ζ = 0 the longitudinal modes have their shift for that direction. Here the interpolation may well make the lowest modes too soft."]}, "run_times": {"this_property": ["r²SCAN+U single point (10 atoms, 200 k-points, spin-polarised): 31 s on 4 vCPUs (AMD EPYC).", "r²SCAN+U single point, 92 runs (spin-polarised): from 15 s (10 atoms, 200 k-points) to 91 s (20 atoms, 100 k-points) on 16 vCPUs (AMD EPYC), summing to 55 min.", "PBEsol+U single point, 3 runs (10 atoms, spin-polarised): from 9 s (81 k-points) to 29 s (400 k-points) on 4 vCPUs (AMD EPYC), summing to 59 s.", "PBEsol+U relaxation (10 atoms, 196 k-points, spin-polarised, 6 steps): 16 s on 16 vCPUs (AMD EPYC).", "PBEsol+U single point with band energies (10 atoms, 320 k-points, bands at 175 k-points, spin-polarised): 24 s on 16 vCPUs (AMD EPYC).", "PBEsol+U single point with band energies (10 atoms, 320 k-points, bands at 32 k-points, spin-polarised): 26 s on 4 vCPUs (AMD EPYC).", "PBEsol+U DFPT permittivity and Born charges with their ground state (10 atoms, 196 k-points, further k-points of its own for the field's response, spin-polarised): 41 s on 16 vCPUs (AMD EPYC).", "phonopy, phonon spectrum and thermal properties from given force constants (10 atoms): 5 s on 4 vCPUs (AMD EPYC).", "phonopy, phonon density of states from given force constants (10 atoms): 3 s on 4 vCPUs (AMD EPYC).", "phonopy, phonon dispersion from given force constants (10 atoms): 1 s on 4 vCPUs (AMD EPYC).", "Together these used 15 vCPU-hours."]}}